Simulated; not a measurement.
{"formula": "Cr3PtP4", "space_group": "Pm", "property": "magnetic ground state among collinear orders", "method": {"name": "r²SCAN", "program": "dft", "known_error": "On metals of V to Ni other than oxides and halides in our tests, it told rightly whether a magnet has a net moment or is an antiferromagnet in 82 of 96, made strong magnets' net moments 14% too large on average, and gave moments to 13 of 22 that have no magnetic order. Its competing phases and elements may have used any of our builds. Put on one zero, their energies agreed within 0.13 meV per atom in nine of ten, but about one magnetic run in fifty ended in another state."}, "notes": ["The moments are spins alone, and a site's is that within a sphere whose radius is about 0.4 of its atom's shortest bond.", "A label such as Cr1 counts that element's sites, in the structure's order.", "The values with spin–orbit coupling rest on a further run, with no atom moved and the spins started along c. All the others leave it out.", "The polarisation is averaged over about 0.1 eV.", "Moments that are too large can reverse the polarisation's sign, as they do in iron.", "r²SCAN puts the magnetic metals Cr, Fe and Co too low in energy beside many of their compounds, so one that has been made can seem unstable, most of all where that element is among its competing phases.", "In our tests r²SCAN made most magnetic metals' net moments too large, a few by over half. A weak moment can be several times too large, and even a large one may not be real.", "r²SCAN's large moments on Cr made several metals' volumes over 5% too large in our tests."], "caution": "Some of these results are doubtful; see the notes after them.", "values": {"magnetic_order": "ferrimagnetic", "kind_of_order_is_decided_in_this_method": true, "net_moment_μB_per_formula_unit": 3.68, "magnetisation_T": 0.38, "site_moments_μB": {"Cr1": 2.6, "Cr2": -1.52, "Cr3": 2.39, "Pt": 0.11, "P1": -0.04, "P2": -0.09, "P3": -0.07, "P4": -0.08}, "spin_polarisation_at_fermi_level_percent": 32, "with_spin_orbit": {"sizes_of_spin_moments_μB": {"Cr": {"from": 1.51, "to": 2.61}}, "net_spin_moment_μB_per_formula_unit": 3.71}, "without_it_on_the_same_k_points": {"sizes_of_spin_moments_μB": {"Cr": {"from": 1.5, "to": 2.61}}, "net_spin_moment_μB_per_formula_unit": 3.72}, "list_of_orders": [{"order": "the ground state's order (spins opposed in all of the Cr1–Cr2 pairs at 2.73 Å, all of the Cr2–Cr3 pairs at 2.96 Å and all at 3.99 Å)", "energy_meV_per_magnetic_atom": -30}, {"order": "spins opposed in half of the Cr1–Cr2 pairs at 2.73 Å, all of the Cr2–Cr3 pairs at 2.96 Å and all at 3.99 Å", "energy_meV_per_magnetic_atom": -6.1}, {"order": "parallel spins", "energy_meV_per_magnetic_atom": 0}]}, "structure": {"cell": {"a": 5.372, "b": 3.475, "c": 5.988, "beta": 90.5}, "sites": [["Cr", "1a", 0, 0, 0], ["Cr", "1a", 0.4998, 0, 0.0855], ["Cr", "1b", 0.519, 0.5, 0.4859], ["Pt", "1b", 0.017, 0.5, 0.5888], ["P", "1a", 0.3225, 0, 0.7172], ["P", "1a", 0.8052, 0, 0.3609], ["P", "1b", 0.2253, 0.5, 0.1975], ["P", "1b", 0.6879, 0.5, 0.8705]], "relaxed_in": "r²SCAN", "starting_structure": "a guess, made by putting other elements into another crystal's structure, and relaxing or resizing it with learned potentials"}, "ground_state": {"method": "r²SCAN", "program": "dft", "energy_above_hull_meV_per_atom": 122}, "notes_on_the_results": {"notes": ["By their coarse meshes of k-points, the list's energies can be several meV off.", "Spins are opposed in all of the Cr1–Cr2 pairs at 2.73 Å and in all of the Cr2–Cr3 pairs at 2.96 Å.", "This is the lowest state found from 39 collinear starts. The list's distances and energies, per Cr, are from rougher runs with fewer k-points, on one structure close to the final one. With the two compared states relaxed and with the full k-points, this state lies 9.2 meV per Cr below parallel spins. The list leaves out further states, from +9.6 up."]}}